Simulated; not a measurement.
{"material": "GaN with B on 8.33% of the cation sites, as a (0001) film at +2% biaxial strain", "series": ["GaN with 4 X on cation sites, in a cell of 48 formula units, as a film at +2% strain: the element X changes", "Wurtzites with 4 B on cation sites, in a cell of 48 formula units, as a film at +2% strain: the host changes", "GaN with n B on cation sites, in a cell of 48 formula units, as a film at +2% strain: the number n changes", "GaN with 4 B on cation sites, in a cell of 48 formula units, as a film: the strain changes"], "method": "Plane-wave PAW DFT in our DFT code, with static nuclei, in a neutral periodic cell of 48 formula units, Ga44B4N48. Structures were searched with the learned potential PET-MAD, which also proposed the steps, and relaxed on r²SCAN+rVV10's forces at the k-point (¼, ¼, ¼). Values in r²SCAN, PBEsol and LDA are each relaxed again in that functional, on its own lattice, and HSE06's are single points on the r²SCAN+rVV10 structures. Energies, gaps and charges are taken on four k-points that include Γ, after a search for lower electronic states, which also tries spin in the main method, and in the others if the gap is narrow. A gap is between the last filled and the first empty level there, a defect's included. The smooth cutoff is centred at 570 eV, or 510 eV in HSE06. The film is a bulk cell with no surfaces, whose plane is held at this strain from the same composition's stress-free wurtzite phase (positive is tensile). Its height is free. The cations are in one fixed quasi-random arrangement. Coordinations are Hoppe's effective ones, with their weighted bond lengths. The dopants' and vacancies' sites aren't searched again in the reversed state, so it can differ in energy. Uniform reversal is a climbing elastic band on which the columns of atoms along c are held in step. The atoms are otherwise free. A barrier is its top over the starting state. That top wasn't tested for a second unstable direction, so a lower way may lie beside it. The polarisation is half the charge that a reversal moves along c, by Berry phases. Those phases, and the images' and the reversed state's energies, are at (¼, ¼, ¼). The steepest slope is the field along c at which the band's own path would run downhill throughout. Nothing is relaxed in a field, so it only estimates the intrinsic coercive field. Real films switch by nuclei and moving walls, at lower fields. The free path holds no atoms, and its barrier depends on the cell's size. It was searched with PET-MAD, on which its way between the saddles rests. The other methods have only the saddle that is highest in the main one.", "known_errors": ["The checks against measurements give mean differences, for r²SCAN+rVV10 unless another method is named. Our marks were set beforehand. A value's is in brackets, and changes between compositions or stresses have to be within 50% of their size, with 80% going the right way.", "The polarisation, against the remanent one of AlScN, AlBN, AlYN, AlGdN, GaScN and ZnMgO films: 7% off on 15 values (mark 10%); the changes are 37% off; 6 of 6 go the right way. This met our marks.", "The steepest slope of a uniform reversal's energy against its polarisation, in stress-free cells, against alloy films' coercive fields: 4.0 times as large on 9 values (mark 50%). This missed our marks. In clamped AlScN it's 6 times. Films switch by nuclei and moving walls.", "That slope's relative changes, against those of coercive fields: the changes are 39% off; 12 of 14 go the right way. This met our marks.", "Barriers have no measured values. Other dopants weren't checked, nor the effects of vacancies.", "VASP's r²SCAN+rVV10 differs by 1% on 6 barriers (of 228 meV per formula unit on average).", "In undoped crystals, on 24 barriers (of 409 meV per formula unit on average), the differences from the RPA are 3% for r²SCAN+rVV10, 4% for r²SCAN, 8% for PBEsol, 4% for LDA and 2% for HSE06.", "The free path is searched twice, the second time harder, and the lower sound one is kept. ", "Our DFT code warns that the Berry phases' mesh is coarse, but 2×2×4 k-points changed 7 polarisations by 0.2% at most.", "Another quasi-random arrangement of the dopants changed 12 uniform barriers by 4% on average, and 19 meV per formula unit at most."], "starting_state": {"r²SCAN+rVV10": {"a_A": 3.188, "c_A": 5.044, "c_over_a": 1.582, "mean_u": 0.3812, "least_and_most_buckling_of_a_column_A": [0.54, 0.75], "volume_per_cation_site_A3": 22.19, "by_element": {"Ga": {"coordination": 4.0, "bond_A": 1.958, "bader_charge_e": 1.66}, "B": {"coordination": 3.9, "bond_A": 1.667, "bader_charge_e": 2.18}, "N": {"coordination": 3.7, "bond_A": 1.908, "bader_charge_e": -1.7}}, "mean_stress_in_the_plane_GPa": 8.7}, "gap_eV": {"r²SCAN+rVV10": 2.36, "HSE06": 3.25}}, "uniform_reversal": {"by the layered hexagonal structure": {"motion": "Each buckled layer flattens, and buckles the other way.", "barrier_meV_per_formula_unit": {"r²SCAN+rVV10": 416.2, "r²SCAN": 409.8, "PBEsol": 403.1, "LDA": 425.5, "HSE06": 414.9}, "polarisation_uC_per_cm2": {"r²SCAN+rVV10": 131.1, "r²SCAN": 130.6, "PBEsol": 130.7, "LDA": 133.3}, "steepest_slope_as_a_field_there_and_back_MV_per_cm": {"r²SCAN+rVV10": [36.6, 36.8], "r²SCAN": [35.8, 35.8], "PBEsol": [35.4, 35.6], "LDA": [37.7, 37.9]}, "reversed_state's_energy_meV_per_formula_unit": {"r²SCAN+rVV10": 0.0, "r²SCAN": -0.1, "PBEsol": 0.0, "LDA": 0.0}, "r²SCAN+rVV10": {"anions'_mean_travel_against_the_cations_A": 1.198, "effective_charge_of_an_anion_over_that_travel_e": -3.03, "images": {"charge_switched_uC_per_cm2": [0.0, 4.0, 15.9, 38.0, 67.6, 99.1, 131.6, 163.6, 194.9, 224.2, 246.0, 257.9, 262.1], "energy_meV_per_formula_unit": [0.0, 6.7, 49.2, 157.6, 292.9, 385.9, 417.4, 386.4, 292.7, 157.0, 49.7, 7.3, 0.0], "largest_force_left_eV_per_A": 0.03}}, "top": {"r²SCAN+rVV10": {"a_A": 3.188, "c_A": 4.993, "c_over_a": 1.566, "mean_u": 0.5005, "least_and_most_buckling_of_a_column_A": [-0.01, 0.01], "volume_per_cation_site_A3": 21.97, "by_element": {"Ga": {"coordination": 3.3, "bond_A": 1.899, "bader_charge_e": 1.69}, "B": {"coordination": 3.0, "bond_A": 1.503, "bader_charge_e": 2.27}, "N": {"coordination": 2.8, "bond_A": 1.798, "bader_charge_e": -1.74}}, "mean_stress_in_the_plane_GPa": -3.2}, "gap_eV": {"r²SCAN+rVV10": 2.43, "HSE06": 3.29}}}}, "lowest_free_path_found": {"search": "PET-MAD relaxed 10 paths, towards 1 reversed state. The one that was kept, by its r²SCAN+rVV10 top, began as the route by the layered hexagonal structure, taken by single columns. It has 25 high summits in PET-MAD, of which r²SCAN+rVV10 refined 1.", "barrier_meV_per_formula_unit": {"r²SCAN+rVV10": 106.3, "r²SCAN": 100.8, "PBEsol": 99.9, "LDA": 107.1, "HSE06": 98.5}, "r²SCAN+rVV10": {"barrier_eV_per_cell": 5.1, "barrier_over_the_lowest_uniform_one": 0.26, "columns_at_the_top": {"under a fifth of the way": 10, "on their way": 1, "over four fifths of the way": 13}}, "top": {"r²SCAN+rVV10": {"a_A": 3.188, "c_A": 5.122, "c_over_a": 1.607, "mean_u": 0.5154, "least_and_most_buckling_of_a_column_A": [-0.73, 0.78], "volume_per_cation_site_A3": 22.53, "by_element": {"Ga": {"coordination": 3.9, "bond_A": 1.951, "bader_charge_e": 1.66}, "B": {"coordination": 3.9, "bond_A": 1.659, "bader_charge_e": 2.19}, "N": {"coordination": 3.6, "bond_A": 1.9, "bader_charge_e": -1.71}}, "mean_stress_in_the_plane_GPa": 6.7}, "gap_eV": {"r²SCAN+rVV10": 2.24, "HSE06": 3.12}}}, "changes": {"from": "GaN with B on 8.33% of the cation sites, as a (0001) film at 0% biaxial strain", "the barrier to uniform reversal by the layered hexagonal structure, in meV per formula unit": {"r²SCAN+rVV10": -68.9, "r²SCAN": -60.8, "PBEsol": -66.0, "LDA": -72.3, "HSE06": -61.9, "methods_agree_on_the_sign": "yes"}, "the barrier on the lowest free path found, in meV per formula unit": {"r²SCAN+rVV10": -11.1, "r²SCAN": -9.4, "PBEsol": -10.7, "LDA": -12.1, "HSE06": -8.5, "methods_agree_on_the_sign": "yes"}, "the polarisation that reverses by the layered hexagonal structure, in μC/cm²": {"r²SCAN+rVV10": -7.2, "r²SCAN": -7.0, "PBEsol": -7.2, "LDA": -7.5, "methods_agree_on_the_sign": "yes"}}, "r²SCAN+rVV10_structure_at_the_top_by_the_layered_hexagonal_structure": {"cell_A": [[9.563, 0.0, 0.0], [0.0, 11.042, 0.0], [0.0, 0.0, 9.985]], "fractional_positions": {"Ga": "0.9981 0.9987 0.9719; 0.1635 0.2505 0.9676; 0.9955 0.1678 0.2389; 0.1672 0.4156 0.2213; 0.0117 0.9980 0.4680; 0.1807 0.2468 0.4716; 0.0020 0.1659 0.7024; 0.1820 0.4182 0.7133; 0.0000 0.5005 0.9684; 0.1658 0.7481 0.9764; 0.9910 0.6676 0.2366; 0.1698 0.9176 0.2181; 0.0115 0.5016 0.4719; 0.1812 0.7486 0.4627; 0.0048 0.6687 0.7061; 0.1756 0.9166 0.7204; 0.3344 0.0001 0.9709; 0.5044 0.2531 0.9913; 0.3340 0.1608 0.2124; 0.4993 0.4295 0.2206; 0.4840 0.2521 0.4526; 0.3408 0.1756 0.7310; 0.3383 0.4957 0.9743; 0.5040 0.7478 0.9522; 0.3444 0.6653 0.2122; 0.5045 0.9063 0.2101; 0.4877 0.7487 0.4872; 0.3382 0.6526 0.7259; 0.4970 0.9216 0.7293; 0.6708 0.0013 0.9702; 0.8339 0.2510 0.9647; 0.6673 0.1677 0.2336; 0.8248 0.4286 0.2368; 0.6490 0.0015 0.4703; 0.8303 0.2540 0.4748; 0.6584 0.1784 0.7058; 0.8256 0.4185 0.7033; 0.6682 0.5003 0.9670; 0.8325 0.7489 0.9566; 0.8259 0.9065 0.2418; 0.6441 0.5023 0.4760; 0.8270 0.7473 0.4845; 0.6601 0.6590 0.7160; 0.8312 0.9197 0.7005", "B": "0.3345 0.9963 0.4694; 0.4995 0.4143 0.7257; 0.3338 0.4981 0.4618; 0.6668 0.6678 0.2248", "N": "0.9972 0.9948 0.2402; 0.1691 0.2481 0.2402; 0.0006 0.1713 0.4656; 0.2003 0.4272 0.4792; 0.0043 0.9972 0.7001; 0.1699 0.2500 0.6995; 0.9999 0.1648 0.9761; 0.1643 0.4162 0.9564; 0.0010 0.4977 0.2429; 0.1717 0.7493 0.2355; 0.0013 0.6744 0.4577; 0.1995 0.9264 0.4726; 0.0040 0.4999 0.6978; 0.1757 0.7461 0.7041; 0.9988 0.6660 0.9855; 0.1627 0.9139 0.9663; 0.3381 0.9939 0.1848; 0.4992 0.2531 0.2308; 0.3358 0.1331 0.4683; 0.4662 0.4278 0.4396; 0.3354 0.0086 0.7562; 0.4970 0.2800 0.7128; 0.3344 0.1734 0.9755; 0.5094 0.4175 0.0054; 0.3256 0.5016 0.1892; 0.5287 0.7348 0.2253; 0.3350 0.6341 0.4715; 0.4667 0.9233 0.4666; 0.3658 0.4832 0.7499; 0.4932 0.7543 0.7145; 0.3347 0.6679 0.9679; 0.5071 0.9137 0.9730; 0.6637 0.0004 0.2388; 0.8293 0.2585 0.2221; 0.6582 0.1741 0.4772; 0.8257 0.4243 0.4771; 0.6622 0.0062 0.7023; 0.8352 0.2501 0.7179; 0.6660 0.1668 0.9627; 0.8346 0.4184 0.9635; 0.6658 0.5323 0.2311; 0.8027 0.7352 0.2235; 0.6589 0.6679 0.5089; 0.8289 0.9176 0.4688; 0.6355 0.4812 0.7115; 0.8354 0.7497 0.7180; 0.6682 0.6631 0.9317; 0.8334 0.9152 0.9740"}}, "run_times": ["one route's r²SCAN+rVV10 relaxations and elastic bands in our DFT code, with starts and steps from PET-MAD (96 atoms): 1,037 s on 8 vCPUs (Intel Xeon).", "a search for paths with PET-MAD, and its r²SCAN+rVV10 saddles in our DFT code, 2 runs (96 atoms): 4,121 to 12,262 s each on 8 vCPUs (Intel Xeon).", "r²SCAN+rVV10 single points in our DFT code, with a search for lower electronic states and Bader charges (96 atoms): 436 s on 8 vCPUs (Intel Xeon).", "the phases, bands and saddle relaxed again in r²SCAN, in our DFT code, with steps from PET-MAD (96 atoms): 886 s on 8 vCPUs (Intel Xeon).", "r²SCAN single points in our DFT code, with a search for lower electronic states (96 atoms): 176 s on 8 vCPUs (Intel Xeon).", "the phases, bands and saddle relaxed again in PBEsol, in our DFT code, with steps from PET-MAD (96 atoms): 478 s on 8 vCPUs (Intel Xeon).", "PBEsol single points in our DFT code, with a search for lower electronic states (96 atoms): 96 s on 8 vCPUs (Intel Xeon).", "the phases, bands and saddle relaxed again in LDA, in our DFT code, with steps from PET-MAD (96 atoms): 300 s on 8 vCPUs (AMD EPYC).", "LDA single points in our DFT code, with a search for lower electronic states (96 atoms): 49 s on 8 vCPUs (AMD EPYC).", "HSE06 single points in our DFT code, with a search for lower electronic states (96 atoms): 933 s on 16 vCPUs (Intel Xeon).", "r²SCAN+rVV10 single points in our DFT code, with a search for lower electronic states and Berry phases (96 atoms): 406 s on 8 vCPUs (Intel Xeon).", "r²SCAN single points in our DFT code, with a search for lower electronic states and Berry phases (96 atoms): 554 s on 8 vCPUs (Intel Xeon).", "PBEsol single points in our DFT code, with a search for lower electronic states and Berry phases (96 atoms): 193 s on 8 vCPUs (Intel Xeon).", "LDA single points in our DFT code, with a search for lower electronic states and Berry phases (96 atoms): 106 s on 8 vCPUs (AMD EPYC)."]}